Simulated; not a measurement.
{"material": "amorphous Ta₆₉Ti₂₁Zr₁₀", "nominal_atomic_percent": {"Ta": 69.0, "Ti": 21.0, "Zr": 10.0}, "how_its_cells_were_made": "The learned potential PET-MAD-S 1.6 cooled 6 melts of about 100 atoms (starting temperature 2500 to 2800 K) at 19 to 200 K/ps, with its pressure corrected to DFT's, to 45% of their starting temperature, and then to 300 K in a few ps. VASP, in r²SCAN at one k-point, without spin, then relaxed each glass's atoms and volume at 0 K. So fast a quench leaves more disorder than a real glass has, and the composition may really crystallise or unmix.", "cell": "Number 3 of 4. One cell's values scatter about the glass's.", "atoms_in_the_cell": {"Ta": 68, "Ti": 21, "Zr": 10}, "structure": {"method": "A learned potential's quench, relaxed in r²SCAN by VASP.", "cubic_cell_side_angstrom": 12.281, "positions_angstrom": {"Ta": [[0.74, 10.81, 11.97], [8.51, 12.23, 7.88], [7.89, 4.79, 3.79], [8.12, 7.84, 9.45], [5.82, 6.88, 4.71], [3.62, 7.61, 3.32], [8.31, 7.59, 3.47], [5.92, 12.01, 9.66], [3.41, 10.19, 11.07], [5.62, 12.08, 6.6], [0.12, 3.05, 2.51], [10.66, 8.21, 2.39], [2.85, 7.65, 6.05], [2.29, 7.98, 8.71], [7.74, 9.85, 5.22], [8.32, 2.63, 8.58], [9.15, 5.98, 1.26], [1.56, 8.51, 1.57], [0.1, 5.91, 1.03], [2.33, 5.08, 10.85], [4.83, 9.65, 5.31], [1.28, 1.11, 10.77], [11.2, 1.29, 0.03], [0.31, 6.27, 9.48], [4.82, 4.52, 3.05], [1.39, 10.72, 9.22], [10.53, 0.62, 2.64], [0.13, 8.66, 6.95], [6.21, 6.5, 1.8], [10.04, 6.18, 10.81], [6.09, 4.62, 6.46], [3.34, 4.91, 5.43], [9.89, 3.44, 1.65], [9.3, 12.28, 5.17], [9.94, 11.04, 0.3], [11.03, 1.85, 9.53], [9.59, 9.57, 7.39], [1.69, 5.36, 3.29], [7.12, 3.82, 1.16], [7.83, 7.19, 6.53], [8.57, 0.7, 10.66], [12.07, 10.6, 2.28], [7.71, 1.97, 3.25], [6.28, 2.21, 11.14], [5.53, 4.58, 9.52], [7.83, 2.29, 5.93], [4.55, 8.49, 0.64], [6.99, 5.93, 11.38], [5.29, 2.37, 4.8], [11.99, 3.89, 11.4], [8.69, 10.59, 2.72], [10.21, 2.8, 4.37], [1.09, 3.55, 8.47], [10.96, 5.45, 3.61], [8.38, 10.41, 10.22], [4.25, 9.81, 8.29], [9.08, 3.48, 11.18], [5.68, 2.21, 7.96], [6.83, 9.79, 7.83], [0.51, 7.7, 4.21], [2.18, 3.29, 0.76], [0.52, 3.51, 5.49], [10.32, 6.87, 7.96], [3.11, 2.34, 6.63], [6.35, 11.89, 3.81], [8.06, 5.25, 8.7], [3.84, 0.62, 11.87], [10.76, 4.29, 8.65]], "Ti": [[10.66, 1.91, 6.83], [1.87, 9.9, 4.17], [8.39, 1.13, 0.92], [11.41, 11.5, 7.15], [9.47, 4.78, 6.17], [3.45, 0.26, 8.62], [10.95, 10.09, 4.69], [3.08, 6.14, 0.98], [2.67, 2.74, 3.64], [0.36, 5.95, 6.5], [11.03, 11.64, 10.03], [3.16, 5.3, 8.04], [11.3, 8.46, 0.03], [6.14, 9.25, 2.8], [10.29, 7.57, 5.34], [5.42, 7.1, 7.97], [4.68, 4.17, 0.06], [0.92, 0.95, 7.8], [4.31, 6.99, 10.64], [1.61, 7.85, 11.35], [5.94, 9.16, 10.53]], "Zr": [[6.38, 11.31, 0.4], [8.07, 8.53, 0.38], [1.57, 0.57, 1.71], [3.69, 10.77, 2.04], [3.52, 2.71, 9.91], [0.35, 0.65, 4.74], [3.5, 0.14, 4.57], [2.21, 10.81, 6.59], [11.17, 8.97, 9.8], [4.97, 1.61, 1.87]]}}, "density": {"method": "The volume that VASP's r²SCAN gave after the learned potential's quench.", "known_error": "Against 31 measured amorphous metals it was 3% high on average, and its root-mean-square error in a change was 9%.", "g_per_cm3": 12.8}, "resistivity": {"method": "Calculated by the Kubo–Greenwood formula, in r²SCAN without spin, by our plane-wave PAW DFT code, at 500 eV on a shifted 3×3×3 mesh. The formula's delta function is broadened to a half-width of 0.1 eV at 1/e of its height. The conductivity is averaged over the axes. The structure is VASP's relaxed one, with no thermal motion, so the temperature enters only by the Fermi function. Spin–orbit coupling, localisation beyond the cell, and a real sample's impurities, voids and surfaces are left out.", "known_error": "It narrowly missed our bar on 93 measured amorphous metals with under 40% of Mn, Fe and Co. It was about 10% low on average, and the root-mean-square error of the logarithm was 26% (32% among films), against 53% for one constant. By a split made afterwards, the 71 that are based on transition metals give 21% against 28%, with 83% of clearly different pairs in the right order, where our bar is 85%. All ten that measure over 300 µΩ cm came out at 0.4 to 0.7 of that. Only one of the 93 held nitrogen, and none was a boride or phosphide of an early transition metal.", "at_300_k_microohm_cm": 142.0, "at_other_broadenings_microohm_cm": {"0.05 eV": 144.0, "0.2 eV": 140.0, "0.4 eV": 132.0}, "notes_on_the_results": {"cautions": ["Among the checked alloys that were calculated at 100 to 200 µΩ cm, one constant did as well as this method (22%), so a small difference from another such alloy may not be real."]}}, "density_of_states": {"method": "Our sums over the same levels, in r²SCAN without spin, by our plane-wave PAW DFT code, each broadened by exp(−x²/s²) with s = 0.15 eV, and counting both spins.", "known_error": "It wasn't checked against measurements. A measured Sommerfeld coefficient is larger than the bare one, by the electrons' coupling to vibrations and spins.", "at_the_fermi_level_per_ev_and_atom": 1.0}, "run_times": ["r²SCAN ground state and Kubo–Greenwood sums in our DFT code (99 atoms): 382 s on 16 vCPUs (AMD EPYC)."]}